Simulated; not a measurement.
{"formula": "HgAuBr4", "space_group": "C2/c", "property": "relaxed structure and formation energy", "method": {"name": "r²SCAN+rVV10", "program": "our DFT code", "known_error": "On layered crystals in our tests, it missed measured formation enthalpies by 0.08 eV per atom and volumes by 1.9% on average. Its competing phases and elements may have used any of our builds. Put on one zero, their energies agreed within 0.13 meV per atom in nine of ten, but about one magnetic run in fifty ended in another state."}, "notes": ["A learned potential took the relaxation's first steps, and DFT finished it. No distortion of lower symmetry was looked for, except any that an order of spins or orbitals brings, so the crystal may be unstable against one.", "The values with spin–orbit coupling rest on a further run, with no atom moved and the spins started along c. All the others leave it out. In our tests on six compounds, our DFT code and VASP differed by 0.01 eV per atom on average in the coupling's effect on the formation energy.", "The hull is built from a list of measured and predicted phases of these elements, in the same method. Most of those were relaxed by a learned potential and then loosely by DFT, which in a few left the potential's cell as it was.", "In our tests the cohesive energies of 22 transition metals missed by 0.4 eV per atom on average, and a compound carries its elements' errors in proportion.", "A label such as Br1 counts that element's sites, in the structure's order.", "Our list of phases has no other structure of this formula, so none was compared.", "Its gap is called direct or indirect in the zone of the magnetic cell, which is twice as large as the crystal's primitive cell and folds its bands.", "Without a U, the gap in r²SCAN+rVV10 of a compound with moments on an open d shell can be several times too narrow.", "r²SCAN+rVV10 can choose the wrong magnetic order, or give one to a crystal that really has none."], "caution": "Some of these results are doubtful; see the notes after them.", "values": {"formation_energy_eV_per_atom": -0.305, "energy_above_hull_meV_per_atom": 42, "cohesive_energy_eV_per_atom": 2.05, "band_gap_eV": 0.5, "gap_is_direct": false, "least_direct_gap_eV": 0.67, "density_g_per_cm3": 6.67, "volume_Å3_per_atom": 29.78, "magnetic_order": "antiferromagnetic", "kind_of_order_is_decided_in_this_method": true, "net_moment_μB_per_formula_unit": 0.0, "formation_energy_with_spin_orbit_eV_per_atom": -0.295, "band_gap_with_spin_orbit_eV": 0.5, "dimensions_of_bonding": 2, "is_polar": false, "nearest_neighbours_Å": {"Au–Br": 2.56, "Hg–Br": 2.67}, "neighbours": {"Hg": "6 Br (2 at 2.67, 2 at 2.82 and 2 at 3.04 Å) [HgBr₆ octahedron, uneven bonds, angles 83 to 101°]", "Au": "6 Br (2 at 2.56, 2 at 2.60 and 2 at 3.31 Å) [AuBr₄ square]", "Br1": "1 Au at 2.56 Å and 1 Hg at 2.67 Å (Au–Br–Hg 95°)", "Br2": "2 Au at 2.60 and 3.31 Å and 2 Hg at 2.82 and 3.04 Å"}, "shortest_distances_of_other_pairs_Å": {"Hg–Au": 3.86}, "lowest_mixture_of_other_formulas": [{"formula": "HgBr2", "space_group": "Cmc2_1", "share_of_atoms": 0.5, "formation_energy_eV_per_atom": -0.542, "structure_is_from": "the Materials Project"}, {"formula": "AuBr3", "space_group": "P2_1/c", "share_of_atoms": 0.444, "formation_energy_eV_per_atom": -0.172, "structure_is_from": "the Materials Project"}, {"formula": "Au", "share_of_atoms": 0.056}], "energy_above_that_mixture_meV_per_atom": 42}, "structure": {"cell": {"a": 7.717, "b": 14.612, "c": 7.426, "beta": 121.42}, "sites": [["Hg", "4e", 0, 0.0767, 0.25], ["Au", "4e", 0, 0.5683, 0.25], ["Br", "8f", 0.2332, 0.307, 0.7512], ["Br", "8f", 0.2511, 0.0571, 0.7279]], "relaxed_in": "r²SCAN+rVV10", "before_relaxation": {"source": "a calculated one from the Alexandria database", "space_group": "C2/c", "cell": {"a": 7.825, "b": 15.348, "c": 7.938, "beta": 119.3}, "sites": [["Hg", "4e", 0, 0.0706, 0.25], ["Au", "4e", 0, 0.5658, 0.25], ["Br", "8f", 0.2368, 0.3156, 0.755], ["Br", "8f", 0.2484, 0.0534, 0.7205]]}}, "notes_on_the_results": {"notes": ["Through its 6 Br, Hg shares edges with 2 Hg and 4 Au, and corners with 2 Au. Through its 6 Br, Au shares edges with 4 Hg and 2 Au, and corners with 2 Hg.", "The strongest bonds, judged by their lengths, form layers, and the shortest contact between those is Br–Br at 3.66 Å.", "The formation energy is relative to solid Hg, fcc Au and solid Br₂.", "In its magnetic order, a distortion strains the crystal by up to 0.8% and shifts atoms by up to 0.03 Å, which is averaged out in the structure that is given."]}, "run_times": {"relaxation_and_ground_state": ["The learned potential PET-MAD, first guess at the structure, which DFT may not use (12 atoms): 12 s on 4 vCPUs (AMD EPYC).", "Our DFT code, r²SCAN+rVV10 single point, 2 runs (12 atoms): 17 s (60 k-points, light settings) and 20 s (3×3×3 k-mesh, spin-polarised) on 4 vCPUs (Intel Xeon).", "Our DFT code, r²SCAN+rVV10 single point, 19 runs (spin-polarised): from 7 s (12 atoms, 60 k-points, light settings) to 63 s (24 atoms, 72 k-points, light settings) on 16 vCPUs, summing to 5.6 min.", "Our DFT code, r²SCAN+rVV10 relaxation, 4 runs (spin-polarised): from 20 s (12 atoms, 108 k-points, 2 steps) to 85 s (24 atoms, 64 k-points, 5 steps) on 16 vCPUs (Intel Xeon), summing to 2.6 min.", "Our DFT code, r²SCAN+rVV10 single point with band energies, 3 runs (24 atoms, spin-polarised): from 12 s (18 k-points, bands at 15 k-points) to 2.5 min (64 k-points, bands at 97 k-points) on 16 vCPUs, summing to 3.6 min.", "Our DFT code, r²SCAN+rVV10+SOC single point with band energies (24 atoms, 18 k-points, bands at 15 k-points): 2.1 min on 16 vCPUs (Intel Xeon).", "Together these used 3.8 vCPU-hours."]}}